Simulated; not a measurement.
{"film": "amorphous In–Sn–Zn oxide (In:Sn:Zn = 3:1:2)", "defect": "one H in an oxygen vacancy", "series": "Single H atoms in oxygen vacancies in amorphous In–Sn–Zn oxide (In:Sn:Zn = 3:1:2), from site to site", "method": "Plane-wave PAW DFT in our DFT code, at the one k-point (¼, ¼, ¼) and at the film's own fixed lattice. r²SCAN found the structures, with the middle of a smooth cutoff at 330 eV in the searches and then at 540 eV. HSE06, DD-PBE0 and HISS are single points at those structures, at 510 eV. DD-PBE0 has 1/ε∞ = 0.251 of exact exchange, by the film's calculated ε∞, and HISS is a double range-separated hybrid. An even number of electrons was relaxed without spin, and then tested for a lower magnetic state in r²SCAN, but in the hybrids only at saddles with a narrow gap. \"HSE06, relaxed\" is no single point, but has each structure converged again in HSE06. At each charge DFT relaxed starting structures about the site, and for a full shell that stayed there a learned potential proposed more. The lowest form at the site was taken, which needn't be the lowest in the cell. Where hops were searched, it then settled, step by step, into any lower minimum that it reaches with its electrons kept, either over less than 0.2 eV or, if that minimum is no hop away, by a way no higher than its lowest hop. Values are for the settled form unless they say otherwise. Only forms with the H on metal were searched, and a hydroxyl beside trapped electrons may lie lower, as one did by 1.1 eV in r²SCAN in a cell of amorphous SnO₂. Further electrons count as the defect's if a metal within 4.2 Å of the H has a good share of them, so their trap may be a new bond beside it. Some starts at −1 moved metals, an O or the H by 1 to 3 Å to make room for one, and how fast such a form arises is unknown. The learned potential followed up only the first round of those starts, and only where that gave a new or lower form. A formation energy has the Fermi level at the conduction edge, counts O from ½O₂ and H from ½H₂ at rest, and has Kumagai and Oba's correction for a charge's images. A level (q/q′) is the Fermi level at which those charges tie. Levels are counted from the same method's conduction edge in the perfect cell, with its atoms at rest, so a negative one is in the gap and a positive one in the band. That edge is at Γ, from a 2×2×2 mesh. Electrons that spread over more than a quarter of the atoms are the band's, and give no value. Atoms' shares and charges, lengths and harmonic wavenumbers are r²SCAN's. A free energy adds the ideal gas and three modes for each atom that comes or goes, and no other change in the film's vibrations or edges. To see whether the glass itself had relaxed, each full shell's form was undone, with any missing O put back in the best of up to 25 holes. A form one hop away wasn't, and may include such a gain. It's the end of one of the lowest few hops, and others may end lower. A metal counts as bonded to O and to H within 2.65 and 2.45 Å for In, 2.6 and 2.35 Å for Sn and 2.5 and 2.25 Å for Zn. A bond to O is broken or made if it passes that by 0.15 Å on both sides. Coordinates are in Å from the O, the vacant site, the H or the middle of two H.", "film's_making": "The film is modelled by 6 cubic and periodic cells of 145 atoms, with no surface and no hydrogen of their own. They're fully oxidised (In at +3, Sn at +4, Zn at +2), so no cation dopes them, and they have no carriers. A learned potential cooled each from a melt, at 30 K/ps from 1,900 to 700 K, at no pressure. Its cations began mixed at random, and cells so small can't show whether they would separate. r²SCAN relaxed the cells to zero pressure, though a cube keeps a shear stress, mostly of 1 to 2 GPa, and aged them: it put a vacancy (neutral, and +2) or a proton at each O, or a hydride beside each metal atom, relaxed, undid that and relaxed again, and kept forms that were over 0.04 eV lower with no O–O or metal–metal bond. A wider search can still find lower ones. A sputtered or ALD film isn't made so, and its structure may differ.", "known_errors": "A random sample of defects was repeated, across some tens of amorphous oxides of In or Sn with various other cations. At the same structures, 34 r²SCAN levels differed in VASP by 0.03 eV, and 70 formation energies by 0.05 (root mean squares; 2 and 4% of the gap). From each method's conduction edge, 136 levels lay on average 0.53 eV higher in r²SCAN than in the RPA with G₀W₀'s edge, and 0.38 higher in HSE06 (20 and 14% of G₀W₀'s gap). DD-PBE0's and HISS's differed from the RPA's by 2 and 4% of it (root mean squares), though their gaps are 19 and 23% wider. None of those was a one-electron level, or that of a hydroxyl's own search. The following tests are of the same methods in amorphous In–Ga–Zn oxides, and not in this film. At 34 sites r²SCAN's search was repeated with twice the effort and another seed. Of their 60 forms, 49 kept their energy within 0.05 eV. Seven came out lower, by up to 0.4 eV (about 30% of r²SCAN's gap), and four higher, by up to 0.75. Forms in five compositions were relaxed again in cells eight times as large, in r²SCAN at the lower cutoff and with no new search. Some bare vacancies then gave their electrons to the band, and fell by 0.4 to 1.5 eV (30% of r²SCAN's gap or more), so the small cell can hold forms that a film wouldn't. They were all three neutral ones whose filled level lay within 0.3 eV of the conduction edge, three of 13 from there to 0.7, and seven of nine at +1 within 0.6, but none of 13 deeper forms. With electrons kept at the defect, 39 levels moved by 0.05 eV (root mean square; 4% of that gap), and 81 formation energies by 0.06, but 20 others, in which more than five atoms move over 0.5 Å, by 0.18 (15%). Those tests were made before starts that rearrange the film were added at −1. With about twice the starts, that form's energy then stayed within 0.05 eV at 11 of 16 sites, fell at two, by up to 0.7 eV (about half of r²SCAN's gap), and rose at three, by up to 0.5. In cells eight times as large, 20 forms with two electrons trapped beside one H were relaxed again too. Five of the nine whose filled level lay over r²SCAN's conduction edge or within 0.3 eV of it gave them to the band, but none of 11 deeper ones. With their electrons kept, their levels moved by 0.05 eV (root mean square; 3% of r²SCAN's gap).", "lab_check": "Nothing that this method gives for defects in this film has been checked against measurements. Against six measured amorphous oxides with Sn or Mg, HSE06's gaps were on average 31% too narrow, and HISS's and DD-PBE0's 12 and 15% off (root mean squares). What follows is of the same method in oxides of In, Ga and Zn alone. We found no measured thermodynamic level or formation energy of this defect in an amorphous film, so those and their trends with composition are unchecked. In crystalline ZnO, r²SCAN makes H on an O site a shallow donor, as is observed. Five of hydrogen's harmonic wavenumbers in crystalline ZnO and In₂O₃ were 5.3% from measured ones in r²SCAN (root mean square, with the stretches' anharmonicity taken out), which just misses our bar of 5%. This defect's two were 8% low and 5% high. HSE06's gap of amorphous InGaZnO₄ is 21% under measured ones, and DD-PBE0's and HISS's are 8 to 9% over.", "cell": {"atoms": "In30 Sn10 Zn20 O85", "side_Å": 12.25, "film's_density_g/cm³": 6.55}, "site": "cell 4, site 110 (In4), an O that was chosen at random, apart from its cell's others", "that_O_in_the_perfect_film": {"its_metals_(and_how_many_O_each_has)": "In at 2.14 Å (6 O), In at 2.21 Å (6 O), In at 2.36 Å (6 O), In at 2.53 Å (6 O)", "Bader_charge_e": -1.29, "electron's_potential_energy_over_the_mean_at_O_eV": 0.14, "atoms_within_3.5_Å_xyz": "O 0.00 0.00 0.00; In -0.08 1.33 1.67; In -0.36 -2.14 0.41; In 2.10 0.78 -0.76; In -1.26 1.56 -1.54; O -1.86 2.13 0.52; O 0.77 1.46 -2.37; O 1.89 2.22 0.98; O 1.51 -2.64 -0.80; O 3.03 -0.35 0.79; O -1.60 -2.49 -1.20; O 1.26 0.34 3.07; O -2.28 -0.15 -2.45; O 1.08 -2.52 1.97; Zn -3.09 -1.14 -0.94; O -1.72 0.43 2.99; Zn -2.99 0.84 1.60"}, "cell's_gap_eV": {"r²SCAN": 1.01, "HSE06": 2.08, "DD-PBE0": 2.78, "HISS": 2.96, "HSE06, relaxed": 2.17}, "calculated_static_permittivity_in_the_correction": 14.7, "charges": [{"charge": "+1", "starting_structures": "28", "hydrogen_is": "H on metal", "hydrogen": [{"nearest_O_Å": 2.668, "its_metals": "In at 1.90 Å (5 O), In at 2.05 Å (5 O)", "Bader_charge_e": -0.47}], "from_the_chosen_site_Å": 0.76, "film's_change": {"furthest_move": "O by 0.54 Å", "move_over_0.5_Å": "1 O", "bonds_broken": "1 In–O"}, "atoms_within_3.5_Å_xyz": "H 0.00 0.00 0.00; In -0.32 -1.88 -0.05; In 0.16 1.71 1.12; O -1.35 2.29 -0.24; O 1.22 -2.09 1.46; O 1.46 0.80 2.52; O 1.61 -2.16 -1.36; O -1.60 0.95 2.39; O -1.47 -1.97 -1.77; O 3.13 0.15 0.21; Zn -2.73 1.40 0.87; In 2.59 1.41 -1.37; O -1.89 -2.24 1.43; In -1.14 2.14 -2.33; Zn -2.96 -0.62 -1.54; O 2.07 2.67 0.39; Sn 2.91 -1.87 0.31", "H's_wavenumbers_cm⁻¹": [1329, 699, 596], "formation_energy_eV": {"r²SCAN": 2.45, "HSE06": 2.26, "DD-PBE0": 2.58, "HISS": 2.72, "HSE06, relaxed": 2.31}, "of_which_the_images'_correction_in_r²SCAN_eV": 0.08, "to_add_for_a_free_energy_eV": {"for its O, against 0.2 bar of O₂": {"100 °C": -0.37}, "for its H, against 0.05 bar of H₂": {"100 °C": 0.28, "250 °C": 0.39}, "note": "Those two gases can't be in equilibrium together. In H₂, water sets a far lower potential for O, which wasn't calculated."}}, {"charge": "0", "starting_structures": "9, of which 6 gave electrons to the conduction band", "hydrogen_is": "H on metal", "hydrogen": [{"nearest_O_Å": 2.856, "its_metals": "In at 1.96 Å (5 O), In at 2.03 Å (5 O)", "Bader_charge_e": -0.49}], "trapped_electrons": {"of_the_highest_filled_level": "Sn with 5 O has 30% (and gains 0.56 e)"}, "from_the_chosen_site_Å": 0.7, "film's_change": {"furthest_move": "O by 1.66 Å", "move_over_0.5_Å": "2 O and 1 Zn", "bonds_broken": "1 In–O, 1 Sn–O and 1 Zn–O", "bonds_made": "1 Zn–O"}, "trapped_electrons'_Kohn–Sham_level_eV": {"r²SCAN": 0.02, "HSE06": -0.5, "DD-PBE0": -1.16, "HISS": -1.1}, "formation_energy_eV": {"r²SCAN": 5.08, "HSE06": 4.83, "DD-PBE0": 4.84, "HISS": 5.03}}, {"charge": "−1", "starting_structures": "117, of which 90 gave electrons to the conduction band and 3 went to another place or bonding", "hydrogen_is": "H on metal", "hydrogen": [{"nearest_O_Å": 2.676, "its_metals": "In at 1.95 Å (5 O), In at 1.97 Å (5 O)", "Bader_charge_e": -0.49}], "trapped_electrons": {"of_the_highest_filled_level": "In with 3 O has 21% (and gains 0.75 e), Zn with 3 O has 5% (and gains 0.11 e)", "closest_of_those_metals": "In–Zn at 3.04 Å, against 3.20 in the perfect film"}, "from_the_chosen_site_Å": 0.65, "film's_change": {"furthest_move": "O by 0.76 Å", "move_over_0.5_Å": "1 O and 2 In", "bonds_broken": "3 In–O and 1 Zn–O", "bonds_made": "1 In–O and 1 Zn–O"}, "atoms_within_3.5_Å_xyz": "H 0.00 0.00 0.00; In -0.53 1.06 1.55; In 1.68 0.63 -0.82; In -1.43 -2.19 0.47; O 1.47 2.00 0.99; O 2.56 -0.55 0.73; O -2.18 1.61 0.29; O 0.16 1.25 -2.43; O 1.03 -2.63 -0.97; In -1.93 1.42 -1.80; O 0.70 0.08 2.99; O 0.31 -2.71 1.80; Sn 2.13 -2.53 0.80", "H's_wavenumbers_cm⁻¹": [1126, 936, 670], "trapped_electrons'_Kohn–Sham_level_eV": {"r²SCAN": 0.61, "HSE06": 0.35, "DD-PBE0": -0.24, "HISS": 0.15, "HSE06, relaxed": 0.01}, "formation_energy_eV": {"r²SCAN": 5.38, "HSE06": 5.08, "DD-PBE0": 4.83, "HISS": 5.28, "HSE06, relaxed": 4.98}, "of_which_the_images'_correction_in_r²SCAN_eV": 0.09, "to_add_for_a_free_energy_eV": {"for its O, against 0.2 bar of O₂": {"100 °C": -0.37}, "for its H, against 0.05 bar of H₂": {"100 °C": 0.28}, "note": "Those two gases can't be in equilibrium together. In H₂, water sets a far lower potential for O, which wasn't calculated."}}], "level_(+1/−1)_from_the_conduction_edge_eV": {"r²SCAN": 1.46, "HSE06": 1.41, "DD-PBE0": 1.12, "HISS": 1.28, "HSE06, relaxed": 1.33}, "stable_charge_at_the_conduction_edge,_before_any_hop": {"r²SCAN": "+1", "HSE06": "+1", "DD-PBE0": "+1", "HISS": "+1", "HSE06, relaxed": "+1"}, "those_methods_agree_on_it": true, "formation_energy_of_this_site's_vacancy_with_no_H,_before_any_settling_elsewhere,_by_charge_eV": {"0": {"r²SCAN": 3.5, "HSE06": 3.17, "DD-PBE0": 3.2, "HISS": 3.55, "HSE06, relaxed": 3.17}}, "energy_of_filling_it_from_H₂,_for_each_H,_with_electrons_at_the_conduction_edge_eV": {"from charge 0 to +1": {"r²SCAN": -1.05, "HSE06": -0.91, "DD-PBE0": -0.62, "HISS": -0.83, "HSE06, relaxed": -0.86}}, "notes": ["At charge 0, in r²SCAN, HSE06 and relaxed HSE06, the highest filled level lies over the conduction edge or within 0.6 eV of it, so in a larger cell the band may take its electrons.", "At charge 0, relaxing in HSE06 led to another structure, with a move of 0.8 Å, so that has no value.", "At charge −1, in r²SCAN, HSE06, DD-PBE0, HISS and relaxed HSE06, the highest filled level lies over the conduction edge or within 0.3 eV of it, so in a larger cell the band may take its electrons."], "note_on_the_runs": "A run of rough relaxations has up to four, with the time of all and the steps of the longest.", "run_times": ["rough r²SCAN relaxations of a search, in our DFT code, 54 runs (145 atoms): 50 to 1,408 s each on 4 vCPUs (AMD EPYC, AMD EPYC 9755, Intel Xeon).", "relaxations with a learned potential, and not DFT, 2 runs (145 atoms): 6 s each on one shared H100.", "r²SCAN relaxation and single point, in our DFT code, 5 runs (145 atoms): 114 to 695 s each on 8 vCPUs (AMD EPYC, AMD EPYC 9755, Intel Xeon).", "single points in HSE06, DD-PBE0, HISS, with the search for lower states, in our DFT code, 5 runs (145 atoms): 34 to 136 s each on one H100.", "HSE06 relaxation and single point, in our DFT code, 5 runs (145 atoms): 20 to 57 s each on one H100.", "r²SCAN force constants by finite differences, in our DFT code, 3 runs (145 atoms): 148 to 200 s each on 8 vCPUs (AMD EPYC, AMD EPYC 9755, Intel Xeon).", "the molecule O₂ in each method, in our DFT code (2 atoms): 559 s on 8 vCPUs (Intel Xeon).", "the molecule H₂ in each method, in our DFT code (2 atoms): 128 s on 8 vCPUs (AMD EPYC).", "single points in r²SCAN, HSE06, DD-PBE0, HISS, with the search for lower states, in our DFT code (145 atoms): 108 s on one H100.", "single points in HSE06, with the search for lower states, in our DFT code (145 atoms): 38 s on one H100."]}